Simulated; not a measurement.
{"formula": "LuNi2SiH", "space_group": "Cmcm", "property": "relaxed structure and formation energy", "method": {"name": "r²SCAN", "program": "dft", "known_error": "On compounds other than oxides and halides in our tests, it missed measured formation enthalpies by 0.06 eV per atom and volumes by 1.6% on average. Its competing phases and elements may have used any of our builds. Put on one zero, their energies agreed within 0.13 meV per atom in nine of ten, but about one magnetic run in fifty ended in another state."}, "notes": ["A learned potential took the relaxation's first steps, and DFT finished it. No distortion of lower symmetry was looked for, except any that an order of spins or orbitals brings, so the crystal may be unstable against one.", "The hull is built from a list of measured and predicted phases of these elements, in the same method. Most of those were relaxed by a learned potential and then loosely by DFT, which in a few left the potential's cell as it was.", "In our tests the cohesive energies of 22 transition metals missed by 0.4 eV per atom on average, and a compound carries its elements' errors in proportion.", "The states at the Fermi level are averaged over about 0.1 eV.", "The formation energy leaves out zero-point energy, which matters with so much hydrogen.", "Our list of phases has no other structure of this formula, so none was compared."], "structure": {"cell": {"a": 3.67, "b": 9.913, "c": 6.587}, "sites": [["Lu", "4c", 0, 0.4392, 0.25], ["Ni", "8f", 0, 0.164, 0.057], ["Si", "4c", 0, 0.7222, 0.25], ["H", "4a", 0, 0, 0]], "relaxed_in": "r²SCAN", "before_relaxation": {"source": "a guess, made by putting other elements into another crystal's structure, and relaxing or resizing it with learned potentials", "space_group": "Cmcm", "cell": {"a": 3.654, "b": 9.915, "c": 6.593}, "sites": [["Lu", "4c", 0, 0.4399, 0.25], ["Ni", "8f", 0, 0.1639, 0.0572], ["Si", "4c", 0, 0.7229, 0.25], ["H", "4a", 0, 0, 0]]}}, "values": {"formation_energy_eV_per_atom": -0.731, "energy_above_hull_meV_per_atom": 0, "cohesive_energy_eV_per_atom": 4.86, "band_gap_eV": 0.0, "states_at_fermi_level_per_eV_per_atom": 0.28, "unenhanced_sommerfeld_coefficient_mJ_per_K2_per_mol_of_atoms": 0.67, "density_g_per_cm3": 8.91, "volume_Å3_per_atom": 11.98, "magnetic_order": "none", "dimensions_of_bonding": 3, "is_polar": false, "nearest_neighbours_Å": {"Ni–H": 1.67, "Ni–Si": 2.31, "Lu–H": 2.54}, "neighbours": {"Lu": "4 H at 2.54 Å, 3 Si (1 at 2.81 and 2 at 2.83 Å), 10 Ni (4 at 2.92, 2 at 3.01 and 4 at 3.15 Å) and 2 Lu at 3.51 Å", "Ni": "1 H at 1.67 Å, 3 Si (2 at 2.31 and 1 at 2.32 Å), 3 Ni (1 at 2.54 and 2 at 2.62 Å) and 5 Lu (2 at 2.92, 1 at 3.01 and 2 at 3.15 Å)", "Si": "6 Ni (4 at 2.31 and 2 at 2.32 Å) and 3 Lu (1 at 2.81 and 2 at 2.83 Å)", "H": "2 Ni at 1.67 Å (180° apart) and 4 Lu at 2.54 Å [HNi₂Lu₄ octahedron, angles 85 to 95°]"}, "shortest_distances_of_other_pairs_Å": {"Si–Si": 3.67}, "lowest_mixture_of_other_formulas": [{"formula": "LuH2", "space_group": "Fm-3m", "share_of_atoms": 0.3, "formation_energy_eV_per_atom": -0.758, "structure_is_from": "the Materials Project"}, {"formula": "LuNi5Si3", "space_group": "Pnma", "share_of_atoms": 0.3, "formation_energy_eV_per_atom": -0.712, "structure_is_from": "the Materials Project"}, {"formula": "LuNi3Si2", "space_group": "C2/m", "share_of_atoms": 0.2, "formation_energy_eV_per_atom": -0.772, "structure_is_by_analogy": true}, {"formula": "LuNi4Si", "space_group": "Cmmm", "share_of_atoms": 0.2, "formation_energy_eV_per_atom": -0.601, "structure_is_by_analogy": true}], "energy_above_that_mixture_meV_per_atom": -15}, "notes_on_the_results": {"notes": ["Through its 4 H, Lu shares edges with 4 Lu, and corners with 4 Lu (Lu–H–Lu 180°). That count leaves out Ni and Si.", "The formation energy is relative to hcp Lu (ferromagnetic in r²SCAN, unlike the real metal; the moments lower that metal by about 25 meV per Lu atom), ferromagnetic fcc Ni, diamond Si and H₂ molecules.", "The relaxed crystal is itself among the listed phases, one built by analogy with a form of CaNi₂SiH.", "No lower state came from starting with parallel spins.", "Its electrons could fill whole bands, but these overlap the next by at least 1.44 eV."]}, "run_times": {"relaxation_and_ground_state": ["The learned potential PET-OMat, first guess at the structure, which DFT may not use (10 atoms): 11 s on 4 vCPUs (AMD EPYC).", "r²SCAN single point, 5 runs (10 atoms): from 17 s (80 k-points, spin-polarised) to 43 s (750 k-points) on 4 vCPUs (Intel Xeon), summing to 2.0 min.", "r²SCAN relaxation, 2 runs (10 atoms): 8 s (320 k-points, 5 steps) and 18 s (750 k-points, 4 steps) on 16 vCPUs (Intel Xeon).", "r²SCAN single point with band energies (10 atoms, 384 k-points, bands at 327 k-points): 6 s on 16 vCPUs (AMD EPYC).", "Together these used 17 vCPU-minutes."]}}